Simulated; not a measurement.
{"formula": "V4Ru5Zn", "space_group": "P4/mmm", "property": "magnetic moments under pressure", "method": {"name": "r²SCAN, from cells of slightly less and more volume with the shape and atoms relaxed, at 0 K", "program": "dft", "known_error": "In our tests of r²SCAN on three strongly magnetic metals, the net moment's fall with pressure was within 12% of the measured one in two of them, but three times too small in YFe₂, and in 29 crystals whose d ln m/d ln V was 1 or more, another meta-GGA found no magnetic order in half, and typically differed by a factor of two in the rest."}, "caution": "The crystal's structure or ground state is in some doubt; see the notes after the results.", "structure": {"cell": {"a": 2.99, "c": 14.962}, "sites": [["V", "2g", 0, 0, 0.1009], ["V", "2g", 0, 0, 0.3059], ["Ru", "1c", 0.5, 0.5, 0], ["Ru", "2h", 0.5, 0.5, 0.1977], ["Ru", "2h", 0.5, 0.5, 0.3935], ["Zn", "1b", 0, 0, 0.5]], "relaxed_in": "r²SCAN", "starting_structure": "a calculated one from the Open Quantum Materials Database"}, "values": {"log_moment_slope_with_log_volume": 5.31, "hydrostatic_bulk_modulus_GPa": 243}, "ground_state": {"method": "r²SCAN", "program": "dft", "energy_above_hull_meV_per_atom": 19, "magnetic_order": "ferromagnetic", "kind_of_order_is_decided_in_this_method": false}, "notes_on_the_results": {"notes": ["With 2% less and more volume (steps of 0.02 in ln V), and the shape and atoms relaxed, in the same magnetic order, the pressure changes by +5.10 and −4.60 GPa, which is a bulk modulus of 243 GPa. Each 1% of volume changes a by 0.31% and c by 0.38%.", "The integral of the spin density's size, which is 0.28 μB per atom, changes by −9.94% when squeezed and by +11.30% when stretched, so d ln m/d ln V is 5.31. The net moment changes by −0.087 and +0.099 μB per formula unit.", "The remaining notes are on the crystal's structure and ground state.", "The magnetic order is undecided, since the lowest states are too close to rank with confidence. DFT often gives a metal weak moments that the real one lacks, so this one's may not be real."]}, "run_times": {"this_property": ["r²SCAN relaxation in a fixed cell, 5 runs (10 atoms, 676 k-points, spin-polarised): from 23 s (2 steps) to 39 s (4 steps) on 16 vCPUs (AMD EPYC), summing to 2.7 min."]}}